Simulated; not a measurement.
{"formula": "NaNpP2O7", "space_group": "C2", "property": "orbital make-up of the electronic states", "method": {"name": "r²SCAN+U (U = 1 eV on Np), with Löwdin's projections of the states", "program": "dft", "known_error": "We haven't tested it with a U on an f shell, and without a U another choice of orbitals often changes a share by 10 to 60% of itself, and typically moves a centre by 0.1 eV, or by 0.3 for an early metal's d and 0.7 for a metal's p."}, "notes": ["The DFT code projects the states on free atoms' orbitals, made orthogonal by Löwdin's method, and our own script averages over energy, so counts and shares are approximate.", "A shell's centre is the mean energy of the middle 80% of its filled states, over all its element's atoms, and its marks are the means around their 10% and 90% points. Its count includes its share of the bonds, so a formally empty shell has one too.", "What a shell has below the lowest energy that is counted, as in the 2s bands of N, O and F, is left out, so its count can be short.", "Energies are from the valence-band top, and states are counted down to −12 eV. A shell may have gaps between its marks, so its centre is a mean and needn't be a level. Weight in a distant band can pull a mark far out, and the centre too.", "The U lowers the filled states of the shell that it acts on and raises the empty ones, so these figures depend on its size.", "In reality the 5f states of Np are much changed by spin–orbit coupling and by correlation, which are left out, so their figures are only a rough guide.", "The shares of the highest filled and the lowest empty state are means over any states that are degenerate with them. Those within 0.3 eV can differ, since a flatter band nearby can outweigh that state.", "The d shell of Np is wide enough to take in part of the neighbours' states, so its weight in the filled states can be too high.", "The remaining notes are on the crystal's structure and ground state.", "The ground state's moments on neptunium are the spins alone, without the orbital moments that spin–orbit coupling brings. The real moments on neptunium, and their order, may be quite different, or they may vanish.", "With spin–orbit coupling a gap in r²SCAN+U is usually too narrow, so it needn't be nearer the real one than the gap without.", "r²SCAN+U can choose the wrong magnetic order, or give one to a crystal that really has none."], "caution": "Some of these results are doubtful; see the notes after them.", "values": {"filled_shells": {"Np 6d": {"electrons_per_atom": 1.1, "centre_eV": -6.24, "lower_mark_eV": -9.0, "upper_mark_eV": -3.7}, "Np 5f": {"electrons_per_atom": 4.2, "centre_eV": -0.19, "lower_mark_eV": -2.2, "upper_mark_eV": 0.0}, "P 3p": {"electrons_per_atom": 0.9, "centre_eV": -7.51, "lower_mark_eV": -8.8, "upper_mark_eV": -5.2}, "O 2p": {"electrons_per_atom": 4.8, "centre_eV": -5.36, "lower_mark_eV": -8.3, "upper_mark_eV": -3.4}}, "shares_within_0.3_eV_of_the_valence_band_top_percent": {"Np 5f": 94, "O 2p": 4, "the rest": 1}, "shares_within_0.3_eV_of_the_conduction_band_bottom_percent": {"Np 5f": 32, "Np 6d": 8, "O 2p": 3, "P 3p": 1, "the rest": 56}, "shares_of_the_highest_filled_state_percent": {"Np 5f": 93, "O 2p": 5, "the rest": 1}, "shares_of_the_lowest_empty_state_percent": {"Np 5f": 15, "Np 6d": 8, "O 2p": 2, "P 3p": 1, "the rest": 75}, "other_spins_edge_below_the_valence_band_top_eV": 3.03, "other_spins_edge_above_the_conduction_band_bottom_eV": 0.24, "top_and_bottom_have_opposite_spins": false}, "structure": {"cell": {"a": 7.041, "b": 9.421, "c": 4.773, "beta": 101.91}, "sites": [["Na", "2a", 0, 0, 0], ["Np", "2a", 0, 0.617, 0], ["P", "4c", 0.2037, 0.296, 0.4225], ["O", "2b", 0, 0.2522, 0.5], ["O", "4c", 0.1521, 0.8098, 0.2944], ["O", "4c", 0.1824, 0.4342, 0.2566], ["O", "4c", 0.2454, 0.1695, 0.2448]], "relaxed_in": "r²SCAN+U (U = 1 eV on Np)", "starting_structure": "a calculated one from the Alexandria database"}, "ground_state": {"method": "r²SCAN+U", "program": "dft", "energy_above_hull_meV_per_atom": 62, "magnetic_order": "ferromagnetic", "kind_of_order_is_decided_in_this_method": false}, "notes_on_the_results": {"notes": ["The rest of the states lies in shells that aren't named, such as most elements' outer s, or in no orbital, as between the atoms. At the conduction-band bottom it is so large that the named shells are a poor description. Most metals' empty p shells aren't projected on, so their neighbours' counts and shares take in part of that weight.", "The remaining notes are on the crystal's structure and ground state.", "The magnetic order is undecided, since the lowest states are too close to rank with confidence.", "The gap depends on the order: in r²SCAN+U and on the same k-points, another state, with opposed spins and no net moment, has a gap that is 0.11 eV wider.", "The electrons with a U may settle in several states, and this is the lowest that a search found in this cell."]}, "run_times": {"this_property": ["r²SCAN+U single point with density of states (11 atoms, 150 k-points, 1,200-point k-mesh for the density of states, spin-polarised): 79 s on 16 vCPUs (Intel Xeon)."]}}